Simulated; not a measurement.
{"formula": "Mn2P2O7", "space_group": "C2/m", "property": "refractive index and optical absorption", "method": {"name": "r²SCAN+U by independent particles, moved to HSE06's gap, without excitons, local fields, phonons or spin–orbit coupling", "program": "dft", "known_error": "We have no test on magnets, and in our tests on 54 other crystals with direct gaps over 1.2 eV, it missed the refractive index measured below the gap by 3% on average."}, "notes": ["In a magnet one shift for all transitions is crude, and those within an ion's own shell, which colour many such crystals, are missing.", "The onsets share the error of HSE06's gap. We have no test on such salts of divalent manganese, and in our tests on ten ionic halides without moments, to which it gave 4 to 6 eV, HSE06 was 1.1 to 2.6 eV narrower than the measured band gap.", "The remaining notes are on the crystal's structure and ground state.", "In our tests on oxides of divalent Mn or Ni, the gap in r²SCAN with a U was mostly too narrow, by up to 1.8 eV.", "r²SCAN+U can choose the wrong magnetic order, or give one to a crystal that really has none."], "values": {"refractive_index_at_long_wavelengths": 1.69, "electronic_permittivity": 2.85, "refractive_index_at_589_nm": 1.7, "refractive_index_at_589_nm_by_polarisation": {"at 17° from c": 1.69, "at 30° from a": 1.71, "along b": 1.71}, "birefringence_at_long_wavelengths": 0.023, "birefringence_at_589_nm": 0.024, "abbe_number": 67, "onset_of_direct_absorption_at_1_per_μm_eV": 6.15, "onset_above_band_gap_eV": 0.78, "onset_of_direct_absorption_at_10_per_μm_eV": 7.31, "direct_absorption_at_589_nm_per_μm": 0, "efficiency_of_an_ideal_solar_cell_0.5_μm_thick_by_direct_absorption_percent": 0.0}, "measured": ["Measured: refractive index 1.695 (at 589 nm)."], "structure": {"cell": {"a": 6.646, "b": 8.599, "c": 4.55, "beta": 102.64}, "sites": [["Mn", "4g", 0, 0.3086, 0], ["P", "4i", 0.2167, 0, 0.4089], ["O", "2c", 0, 0, 0.5], ["O", "4i", 0.3733, 0, 0.7078], ["O", "8j", 0.226, 0.1472, 0.2257]], "relaxed_in": "r²SCAN+U (U = 1.7 eV on Mn)", "starting_structure": "a calculated one from the Materials Project"}, "ground_state": {"method": "r²SCAN+U", "program": "dft", "energy_above_hull_meV_per_atom": 0, "magnetic_order": "antiferromagnetic"}, "notes_on_the_results": {"notes": ["Every transition is moved up by 1.09 eV, which makes the least direct gap 5.41 eV, as in HSE06. The band gap in HSE06 is 5.37 eV, and without phonons nothing is absorbed between the two.", "The transition across r²SCAN+U's least direct gap is forbidden or nearly so: its Kane energy 2|p|²/m is under 0.01 eV. The first transition at that point whose mean Kane energy is 1 eV or more lies 2.87 eV higher.", "Direct absorption that is under 1 per μm, but can still matter in a thick piece, begins at the least direct gap of 5.41 eV.", "Some polarisation reaches 1 per μm at 6.13 eV, and at 6.34 eV all of them do, a spread of 0.22 eV.", "Up to 12 eV, the mean ε₂, smoothed, has a peak of 3.3 at 11.2 eV."]}, "run_times": {"this_property": ["HSE06 single point with band energies (22 atoms, 24 k-points, bands at 1 k-point, spin-polarised): 94 s on 16 vCPUs (AMD EPYC).", "r²SCAN+U single point with independent-particle optics, 2 runs (22 atoms, 162 k-points, spin-polarised): 55 s (1 k-point for the optics, 56 empty bands) and 26 min (79 empty bands) on 16 vCPUs.", "Together these used 7.6 vCPU-hours."]}}